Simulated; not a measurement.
{"formula": "Zn4Te3Se", "space_group": "P-43m", "property": "point defect", "of": {"defect": "N on Te's site"}, "method": {"name": "HSE06 supercell at one k-point, with the atoms held where r²SCAN+rVV10 left them after a search in PBEsol, and corrected for its size", "program": "VASP 6.6.1, with our DFT code for the band gap and the permittivities, and pydefect 0.10.1 for the correction", "known_error": "Only two deep acceptors' levels were checked, which were 0.06 and 0.13 eV deeper than measured."}, "notes": ["Charges from +1 to −1 were calculated, in a supercell of 48 atoms whose images lie 10.3 Å apart. There, at one mean-value k-point, away from Γ, VASP relaxed seven defect structures with PBEsol, and then, with r²SCAN+rVV10, the best at each charge that the defect held. A relaxation stops, often at its first step in the second functional, once it is predicted to gain under 4 meV more in the first or 8 meV in the second, and that gain is counted. One that runs out of steps may have up to 50 meV left. The size correction (after Kumagai and Oba) uses a static permittivity of 10.2.", "Only the nearest neighbours are listed, so longer bonds may be left out.", "A shallow level's depth isn't the hybrid's own, since the model takes its mass and permittivity from the study in r²SCAN.", "The remaining notes are on the crystal's structure and ground state.", "The gap in r²SCAN+rVV10 is typically 20 to 30% too narrow, by our tests.", "With spin–orbit coupling a gap in r²SCAN+rVV10 is usually too narrow, so it needn't be nearer the real one than the gap without."], "caution": "Some of these results are doubtful; see the notes after them.", "structure": {"cell": {"a": 5.974}, "sites": [["Zn", "4e", 0.2406, 0.2406, 0.2406], ["Te", "3c", 0, 0.5, 0.5], ["Se", "1a", 0, 0, 0]], "relaxed_in": "r²SCAN+rVV10", "starting_structure": "an ordered model of a disordered alloy, made by putting other elements into a structure from the Materials Project or the Crystallography Open Database and relaxing it with the learned potential PET-OMat"}, "values": {"host_band_gap_eV": 2.08, "stable_charges": [0, -1], "transition_levels": [{"charges": "0/-1", "above_valence_band_eV": 0.08, "below_conduction_band_eV": 2.0, "kind": "shallow acceptor"}]}, "ground_state": {"method": "r²SCAN+rVV10", "program": "our DFT code", "energy_above_hull_meV_per_atom": 18, "magnetic_order": "none"}, "notes_on_the_results": {"notes": ["VASP then ran HSE06 on two of the defect's structures and on the perfect cell, with the atoms held. Those are the states that were stable in r²SCAN or might become so, and the hybrid hasn't tested any other charge. The valence-band top is the perfect cell's highest level, moved by r²SCAN's step from its k-point to the true top, and the gap of 2.1 eV is HSE06's by our DFT code. These values leave out spin–orbit coupling, which narrows the ground state's gap by 0.24 eV.", "As the Fermi level rises through the gap, the defect's charge goes from 0 to −1. (0/−1) is shallow: no deeper state of its hole was found, and a hydrogen-like model with a calculated band mass of 0.61 free-electron masses binds it by roughly 0.08 eV. No positive state was found to be stable in the gap.", "Counting from the valence-band top, the study from r²SCAN+rVV10's energies, in the same gap, has (0/−1) shallow, about 0.08 eV from the valence-band top by a hydrogen-like model.", "At a charge of −1, it has 4 Zn at 1.98 Å, where Te had 4 Zn at 2.62 Å.", "In HSE06 some of the charge is in a band at a charge of 0, so that state is left out.", "At a charge of +1 at least one starting structure didn't settle, or rearranged the whole cell, and is left out.", "These further numbers aren't settled. A state at a charge of 0 isn't counted, since some of the charge is in a band. If it is counted, then by HSE06's own states, at 0 and −1, (0/−1) lies 0.19 eV inside the valence band. The energy of so spread a hole depends on the cell. At its one k-point, the perfect crystal's highest filled level lies 0.49 eV below the valence-band top, and the hole gains up to 0.10 eV by exchange with itself."]}, "run_times": {"this_property": ["Our DFT code, r²SCAN single point, 2 runs (8 atoms): 5 s (54 k-points) and 8 s (256 k-points) on 4 vCPUs (AMD EPYC 9R45).", "Our DFT code, r²SCAN single point with band energies, 3 runs (8 atoms): from 6 s (5×5×5 k-mesh, bands at 4 k-points) to 14 s (54 k-points, bands at 19 k-points) on 4 vCPUs, summing to 33 s.", "Our DFT code, HSE06 single point with band energies (8 atoms, 54 k-points, bands at 1 k-point): 15 s on 16 vCPUs (AMD EPYC).", "Our DFT code, r²SCAN DFPT Γ-point phonons, permittivity and Born charges with their ground state (8 atoms, 5×5×5 k-mesh, 5×5×5 k-mesh for the density and further k-points of its own for the field's response): 30 s on 16 vCPUs (AMD EPYC).", "pydefect, finite-size charge corrections, 7 runs: 2 s each on 4 vCPUs (Intel Xeon), summing to 14 s.", "Its runs, timed or not, include those on the perfect crystal, and the semilocal search for the defect's structures."]}}